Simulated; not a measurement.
{"material": "amorphous Si₈₉Al₁₁ oxynitride with 85% N", "family": "silicate glasses and oxynitrides", "design": {"base": "Si", "second": "Al", "second_percent": 11, "third": null, "third_percent": 0, "fourth": null, "fourth_percent": 0, "nitrogen": 85}, "nominal_atomic_percent": {"Al": 4.65, "N": 49.06, "O": 8.66, "Si": 37.63}, "method": "One cell of this glass, which learned potentials quenched from the melt and DFT then relaxed. One cell's values scatter about the glass's. Springs kept the hot anions from pairing. So fast a quench leaves more disorder than a real glass has, and the composition may really crystallise or unmix. VASP then calculated the cells in r²SCAN+rVV10 at one k-point, without spin. A cell counts as relaxed if no force is over 0.15 eV/Å. A learned potential proposes how the ions follow a strain or a field, and directions in which it slides are pinned. That can leave one cell's modulus a fifth too high. The moduli are Voigt's averages, an upper bound. Neighbours are counted within 1.32 times the cation's usual distance to its three nearest anions, and their means are over the cations. The mean bond length averages each kind of bond's median. The formation energy is from the elements' crystals and molecules, whose runs had their own cutoff and k-meshes, with no correction. The electrons' responses are plain r²SCAN's. The spectrum is of independent electrons on a finer mesh, with the empty bands raised by HSE06's shift. Tauc's line is fitted where α is 30,000 to 200,000 per cm, and no gap is given where it ends well below the cells' lowest transitions. The index is at 633 nm, from ε∞ in a finite field, with that spectrum's dispersion.", "check_against_measurements": {"summary": "Against measurements on dense films and bulk glasses of oxides and oxynitrides, this method's mean error, and its root-mean-square error in a change, were: density 1% low and 5% (45 cases); Young's modulus 18% low and 21% (29 cases); index 1% high and 3% (34 cases); dielectric constant κ 3% low and 37% (76 cases); Tauc gap 13% low and 23% (31 cases, and 1 with no value). Over amorphous materials of all sorts, they were 1% high and 2% for 50 bond lengths, and 1% high and 13% for 53 coordination numbers. No formation energy or thermal conductivity was compared.", "properties": {"density": {"bar": "met", "least_change_taken_as_resolved": "12%"}, "Young's modulus": {"bar": "missed, with an error in a change of 21% (23% among films), against a bar of 11% and 64% for predicting no change", "least_change_taken_as_resolved": "26%"}, "refractive index": {"bar": "missed, with an error in a change of 4.1% among films, against a bar of 3.5% and 19% for predicting no change", "least_change_taken_as_resolved": "7%"}, "dielectric constant κ": {"bar": "missed, with an error in a change of 37% (45% among films), against a bar of 15% and 90% for predicting no change", "least_change_taken_as_resolved": "45%"}, "Tauc gap": {"bar": "missed, with an error in a change of 23%, against a bar of 9% and 39% for predicting no change", "least_change_taken_as_resolved": "26%"}, "mean bond length": {"bar": "missed, with an error in a change of 2.7% among films, against a bar of 2% and 22% for predicting no change", "least_change_taken_as_resolved": "4%"}, "mean coordination number": {"bar": "missed, with an error in a change of 13% (15% among films), against a bar of 10% and 69% for predicting no change", "least_change_taken_as_resolved": "17%"}}}, "atoms_in_the_cell": {"Al": 5, "N": 51, "O": 9, "Si": 39}, "density_g_per_cm3": 3.005, "youngs_modulus_gpa": 226.062, "mean_coordination": 4.023, "mean_bond_length_angstrom": 1.751, "formation_energy_ev_per_atom": -1.326, "bulk_modulus_gpa": 153.352, "shear_modulus_gpa": 90.114, "failures": [], "structure_from_the_learned_potential": {"cubic_cell_side_angstrom": 10.495, "positions_angstrom": {"Al": [[10.485, 1.902, 6.029], [4.929, 2.459, 2.052], [6.777, 8.459, 7.83], [0.04, 3.892, 3.388], [4.032, 10.312, 3.296]], "N": [[10.474, 1.917, 4.063], [3.045, 8.788, 9.788], [7.043, 7.118, 0.092], [4.282, 6.276, 9.564], [9.758, 6.221, 6.787], [3.587, 3.228, 0.632], [1.683, 6.555, 9.028], [1.868, 5.223, 6.543], [7.892, 1.093, 3.205], [10.383, 4.434, 8.637], [7.329, 6.713, 5.346], [2.755, 3.891, 8.897], [5.279, 0.679, 2.4], [2.687, 9.151, 2.481], [9.648, 1.056, 1.078], [1.676, 1.007, 10.009], [7.09, 3.603, 4.473], [4.944, 5.294, 5.742], [6.663, 8.844, 3.352], [10.105, 10.477, 6.178], [1.57, 4.652, 2.524], [7.37, 9.996, 0.887], [3.09, 1.06, 4.203], [10.159, 6.214, 0.428], [1.54, 9.169, 5.268], [8.528, 8.524, 7.387], [0.817, 9.476, 8.168], [10.344, 5.481, 4.229], [1.678, 1.384, 6.813], [0.729, 7.5, 2.871], [4.043, 1.5, 8.774], [6.428, 6.674, 7.963], [8.381, 6.723, 2.565], [3.543, 7.468, 6.968], [7.536, 2.096, 9.774], [9.452, 8.066, 4.769], [8.337, 4.667, 0.15], [2.526, 6.786, 1.184], [4.511, 3.49, 3.577], [7.513, 4.476, 7.093], [2.814, 6.643, 4.26], [5.813, 9.288, 9.204], [6.565, 3.148, 1.683], [9.829, 3.698, 6.131], [10.412, 9.988, 3.132], [1.672, 1.929, 2.025], [0.659, 3.425, 0.362], [8.826, 0.285, 8.839], [0.702, 8.848, 0.411], [5.817, 4.422, 9.795], [3.783, 10.22, 7.137]], "O": [[4.988, 8.445, 1.165], [4.148, 2.512, 6.225], [5.929, 8.913, 6.391], [4.039, 8.972, 4.651], [9.058, 3.47, 2.59], [6.251, 0.832, 7.662], [8.234, 1.951, 6.714], [5.897, 5.974, 3.287], [2.024, 3.177, 4.601]], "Si": [[6.034, 6.137, 9.489], [0.287, 5.255, 5.794], [9.61, 9.724, 7.756], [6.438, 5.811, 6.541], [1.58, 9.752, 9.679], [7.051, 3.529, 0.107], [0.614, 1.74, 0.652], [4.37, 8.866, 6.287], [9.538, 0.946, 2.852], [1.386, 10.186, 6.696], [7.616, 2.837, 2.968], [3.605, 2.635, 4.7], [6.973, 7.241, 3.627], [3.204, 7.346, 8.73], [2.029, 3.529, 1.435], [9.177, 4.805, 7.49], [8.012, 3.388, 5.886], [4.098, 4.553, 9.847], [8.711, 7.402, 6.129], [10.385, 9.436, 4.792], [10.013, 4.585, 10.311], [0.897, 9.021, 2.106], [3.327, 6.054, 5.879], [2.881, 2.279, 9.674], [8.33, 0.646, 0.002], [1.968, 6.239, 2.757], [6.349, 8.747, 0.252], [3.353, 1.423, 7.131], [1.545, 4.991, 8.273], [7.658, 1.409, 8.187], [5.596, 4.644, 4.202], [5.009, 0.089, 8.445], [1.084, 7.07, 0.097], [3.415, 8.248, 0.977], [9.764, 6.902, 3.541], [8.403, 6.303, 0.887], [2.557, 8.337, 4.176], [1.653, 1.777, 3.704], [6.779, 10.318, 2.58]]}}, "structure_relaxed_by_dft": {"cubic_cell_side_angstrom": 10.489, "positions_angstrom": {"Al": [[0.003, 1.897, 6.019], [4.919, 2.464, 2.046], [6.771, 8.448, 7.825], [0.052, 3.876, 3.382], [4.047, 10.3, 3.306]], "N": [[10.47, 1.92, 4.059], [3.038, 8.789, 9.788], [7.046, 7.115, 0.088], [4.275, 6.265, 9.549], [9.741, 6.206, 6.783], [3.59, 3.234, 0.632], [1.676, 6.555, 9.025], [1.865, 5.238, 6.537], [7.884, 1.094, 3.198], [10.374, 4.436, 8.641], [7.319, 6.711, 5.343], [2.75, 3.889, 8.89], [5.27, 0.682, 2.376], [2.689, 9.148, 2.478], [9.644, 1.047, 1.078], [1.676, 1.005, 10.007], [7.089, 3.598, 4.471], [4.943, 5.294, 5.735], [6.63, 8.844, 3.344], [10.098, 10.473, 6.173], [1.573, 4.651, 2.519], [7.373, 9.989, 0.886], [3.1, 1.064, 4.202], [10.15, 6.213, 0.434], [1.534, 9.167, 5.262], [8.525, 8.512, 7.391], [0.817, 9.468, 8.164], [10.336, 5.465, 4.224], [1.674, 1.388, 6.819], [0.738, 7.495, 2.875], [4.043, 1.496, 8.777], [6.433, 6.662, 7.961], [8.374, 6.732, 2.564], [3.541, 7.47, 6.965], [7.535, 2.096, 9.767], [9.452, 8.05, 4.77], [8.332, 4.667, 0.151], [2.527, 6.788, 1.178], [4.506, 3.492, 3.574], [7.512, 4.469, 7.088], [2.814, 6.643, 4.258], [5.815, 9.28, 9.194], [6.56, 3.154, 1.684], [9.834, 3.689, 6.142], [10.403, 9.983, 3.133], [1.672, 1.93, 2.028], [0.66, 3.422, 0.362], [8.823, 0.283, 8.835], [0.692, 8.846, 0.408], [5.811, 4.419, 9.799], [3.784, 10.219, 7.128]], "O": [[4.987, 8.43, 1.149], [4.143, 2.528, 6.23], [5.931, 8.909, 6.386], [4.035, 8.971, 4.649], [9.065, 3.458, 2.585], [6.247, 0.836, 7.655], [8.235, 1.942, 6.71], [5.891, 5.971, 3.279], [2.016, 3.181, 4.605]], "Si": [[6.03, 6.132, 9.487], [0.288, 5.248, 5.788], [9.606, 9.714, 7.75], [6.433, 5.801, 6.539], [1.576, 9.75, 9.675], [7.047, 3.527, 0.109], [0.613, 1.736, 0.655], [4.369, 8.862, 6.283], [9.532, 0.947, 2.852], [1.387, 10.181, 6.693], [7.614, 2.836, 2.963], [3.602, 2.643, 4.701], [6.961, 7.244, 3.628], [3.199, 7.346, 8.726], [2.031, 3.529, 1.435], [9.172, 4.788, 7.491], [8.012, 3.378, 5.885], [4.096, 4.546, 9.837], [8.707, 7.393, 6.127], [10.373, 9.426, 4.791], [10.009, 4.582, 10.309], [0.886, 9.015, 2.106], [3.325, 6.055, 5.875], [2.876, 2.277, 9.667], [8.329, 0.646, 0.003], [1.978, 6.233, 2.752], [6.352, 8.743, 0.249], [3.35, 1.428, 7.13], [1.541, 4.993, 8.267], [7.655, 1.403, 8.181], [5.594, 4.64, 4.197], [5.008, 0.089, 8.438], [1.082, 7.07, 0.098], [3.413, 8.251, 0.982], [9.762, 6.892, 3.54], [8.398, 6.299, 0.888], [2.549, 8.336, 4.169], [1.659, 1.77, 3.703], [6.772, 10.318, 2.573]]}}, "run_times": ["melt and quench on the learned potential PET-MAD-S 1.6 (with VASP's single points, to correct its pressure), 6 runs (99 to 104 atoms): 5,078 to 7,596 s each on 4 vCPUs (AMD EPYC, Intel Xeon).", "r²SCAN+rVV10 relaxation in VASP, 6 runs (99 to 104 atoms): 167 to 816 s each on 16 vCPUs (AMD EPYC, Intel Xeon).", "r²SCAN response to a field in VASP, 4 runs (99 to 104 atoms): 410 to 792 s each on 16 vCPUs (AMD EPYC, Intel Xeon).", "r²SCAN+rVV10 force constants in VASP, 4 runs (99 to 104 atoms): 323 to 554 s each on 16 vCPUs (AMD EPYC, Intel Xeon).", "r²SCAN+rVV10 elastic constants in VASP, 6 runs (99 to 104 atoms): 454 to 720 s each on 16 vCPUs (AMD EPYC, Intel Xeon).", "HSE06 levels in VASP, 4 runs (99 to 104 atoms): 74 to 134 s each on 16 vCPUs (AMD EPYC, Intel Xeon).", "r²SCAN optical spectrum in VASP, 4 runs (99 to 104 atoms): 276 to 479 s each on 16 vCPUs (AMD EPYC, Intel Xeon)."]}